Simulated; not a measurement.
{"material": "amorphous Ti₀.₉Hf₀.₁O₁.₄₅N₀.₃₆ on 4H-SiC", "family": "amorphous insulators on GaN and silicon carbide", "design": {"channel": "4H-SiC", "host": "Ti", "guest": "Hf", "share": 0.1, "nitrogen": 0.2}, "what": "one periodic stack of amorphous Ti₀.₉Hf₀.₁O₁.₄₅N₀.₃₆ and 4H-SiC(0001), with two interfaces", "formula": "Hf4Ti34C120H24N16O64Si120", "method": "Quenched from the melt with the learned potential PET-MAD, and partly relaxed in r²SCAN with the channel's inner planes held. The barriers use this stack's line-up, HSE06 edges for the channel, and dielectric-dependent PBE0 edges for the vibrating glass. The channel is two mirrored halves, whose backs are capped with hydrogen and face each other across a gap.", "check_against_measurements": {"summary": "Barriers for holes were compared with 18 photoemission values from three groups, mostly of simple oxides on GaN. A change of insulator within one group's values was 0.63 eV off, against 1.03 eV for predicting no change, but among the metal oxides alone it was hardly better than predicting no change. Barriers for electrons failed the same check (1.6 eV off, no better than no change), and oxynitrides, the interface's own dipole and the other properties are unchecked.", "properties": {"barrier for holes": {"bar": "missed, with an error in a change of 0.63 eV, where 0.5 was allowed and predicting no change gives 1.03", "least_change_taken_as_resolved": "0.65 eV"}}, "failed": {"barrier for electrons": "an error in a change of 1.63 eV, against a bar of 0.50 and 1.60 for predicting no change"}}, "known_limit": "Against 12 measured cases on GaN and SiC, ten of this method's conduction edges were within about 0.8 eV, as often high as low. MgO's was about 3 eV too low, and that of an oxide of Al and Ti 1.5 eV too high. So a change in the barrier for electrons between insulators was no better than predicting none.", "caveats": ["By our own rule, a cell is partly crystallised if its cations' strongest Bragg peak is over half a perfect crystal's. Glassy ones have 0.15 to 0.4 of it, and some lie between.", "The hybrid's gaps of these glasses can miss those of real films by about 2 eV either way. Silica's is 9.9 eV against a measured 8.9 (Afanas'ev and Stesmans, 2000), and MgO's barriers on GaN are 2.3 eV for holes and 0.1 for electrons, against a measured 1.2 and 2.8 (Supardan and colleagues, 2019)."], "quench_ps": 13.8, "partly_crystallised": false, "strongest_bragg_peak_of_the_cations": 0.27, "barriers_ev": {"electrons": -0.583, "holes": 0.886}, "r2scan_gap_at_one_k_point_ev": 1.828, "largest_force_left_ev_angstrom": 0.464, "structure_from_learned_potential": {"lattice_angstrom": [[9.228, 5.328, 0.0], [-9.228, 5.328, 0.0], [0.0, 0.0, 43.814]], "sites_fractional": [["Si", 0.0006, 0.5022, 0.625], ["Si", 0.1679, 0.8358, 0.6241], ["Si", 0.9978, 0.0019, 0.6272], ["Si", 0.1664, 0.3335, 0.6249], ["Si", 0.334, 0.6713, 0.6241], ["Si", 0.3296, 0.1689, 0.6264], ["Si", 0.4983, 0.4996, 0.6248], ["Si", 0.6629, 0.8313, 0.625], ["Si", 0.5015, 0.0002, 0.6258], ["Si", 0.6638, 0.3301, 0.6247], ["Si", 0.8278, 0.6675, 0.6263], ["Si", 0.8328, 0.1684, 0.6252], ["C", 0.1662, 0.6681, 0.6099], ["C", 0.3357, 0.004, 0.6119], ["C", 0.1631, 0.1652, 0.6109], ["C", 0.3326, 0.5017, 0.6112], ["C", 0.5009, 0.8357, 0.6103], ["C", 0.4979, 0.3331, 0.6113], ["C", 0.6638, 0.6668, 0.6103], ["C", 0.8313, 0.9995, 0.6121], ["C", 0.6661, 0.1656, 0.6103], ["C", 0.8313, 0.501, 0.6121], ["C", 0.9976, 0.8346, 0.6123], ["C", 0.9995, 0.3343, 0.6113], ["Si", 0.1665, 0.6667, 0.5675], ["Si", 0.3342, 0.0012, 0.5684], ["Si", 0.1657, 0.1658, 0.5681], ["Si", 0.3332, 0.5003, 0.568], ["Si", 0.5004, 0.834, 0.5676], ["Si", 0.4994, 0.3331, 0.5681], ["Si", 0.6661, 0.6667, 0.5677], ["Si", 0.8331, 0.9998, 0.5684], ["Si", 0.6664, 0.1661, 0.5677], ["Si", 0.8329, 0.5004, 0.5684], ["Si", 0.9993, 0.8337, 0.5686], ["Si", 0.9998, 0.3334, 0.5681], ["C", 0.1667, 0.5, 0.5538], ["C", 0.3333, 0.8333, 0.5538], ["C", 0.1667, 1.0, 0.5538], ["C", 0.3333, 0.3333, 0.5538], ["C", 0.5, 0.6667, 0.5538], ["C", 0.5, 0.1667, 0.5538], ["C", 0.6667, 0.5, 0.5538], ["C", 0.8333, 0.8333, 0.5538], ["C", 0.6667, 1.0, 0.5538], ["C", 0.8333, 0.3333, 0.5538], ["C", 0.0, 0.6667, 0.5538], ["C", 0.0, 0.1667, 0.5538], ["Si", 0.1667, 0.5, 0.5105], ["Si", 0.3333, 0.8333, 0.5105], ["Si", 0.1667, 1.0, 0.5105], ["Si", 0.3333, 0.3333, 0.5105], ["Si", 0.5, 0.6667, 0.5105], ["Si", 0.5, 0.1667, 0.5105], ["Si", 0.6667, 0.5, 0.5105], ["Si", 0.8333, 0.8333, 0.5105], ["Si", 0.6667, 1.0, 0.5105], ["Si", 0.8333, 0.3333, 0.5105], ["Si", 0.0, 0.6667, 0.5105], ["Si", 0.0, 0.1667, 0.5105], ["C", 0.1667, 0.6667, 0.4961], ["C", 0.3333, 0.0, 0.4961], ["C", 0.1667, 0.1667, 0.4961], ["C", 0.3333, 0.5, 0.4961], ["C", 0.5, 0.8333, 0.4961], ["C", 0.5, 0.3333, 0.4961], ["C", 0.6667, 0.6667, 0.4961], ["C", 0.8333, 0.0, 0.4961], ["C", 0.6667, 0.1667, 0.4961], ["C", 0.8333, 0.5, 0.4961], ["C", 0.0, 0.8333, 0.4961], ["C", 0.0, 0.3333, 0.4961], ["Si", 0.1667, 0.6667, 0.4531], ["Si", 0.3333, 0.0, 0.4531], ["Si", 0.1667, 0.1667, 0.4531], ["Si", 0.3333, 0.5, 0.4531], ["Si", 0.5, 0.8333, 0.4531], ["Si", 0.5, 0.3333, 0.4531], ["Si", 0.6667, 0.6667, 0.4531], ["Si", 0.8333, 0.0, 0.4531], ["Si", 0.6667, 0.1667, 0.4531], ["Si", 0.8333, 0.5, 0.4531], ["Si", 0.0, 0.8333, 0.4531], ["Si", 0.0, 0.3333, 0.4531], ["C", 1.0, 0.5, 0.4388], ["C", 0.1667, 0.8333, 0.4388], ["C", 0.0, 0.0, 0.4388], ["C", 0.1667, 0.3333, 0.4388], ["C", 0.3333, 0.6667, 0.4388], ["C", 0.3333, 0.1667, 0.4388], ["C", 0.5, 0.5, 0.4388], ["C", 0.6667, 0.8333, 0.4388], ["C", 0.5, 1.0, 0.4388], ["C", 0.6667, 0.3333, 0.4388], ["C", 0.8333, 0.6667, 0.4388], ["C", 0.8333, 0.1667, 0.4388], ["Si", 1.0, 0.5, 0.3956], ["Si", 0.1667, 0.8333, 0.3956], ["Si", 0.0, 0.0, 0.3956], ["Si", 0.1667, 0.3333, 0.3956], ["Si", 0.3333, 0.6667, 0.3956], ["Si", 0.3333, 0.1667, 0.3956], ["Si", 0.5, 0.5, 0.3956], ["Si", 0.6667, 0.8333, 0.3956], ["Si", 0.5, 1.0, 0.3956], ["Si", 0.6667, 0.3333, 0.3956], ["Si", 0.8333, 0.6667, 0.3956], ["Si", 0.8333, 0.1667, 0.3956], ["C", 0.1667, 0.6667, 0.3812], ["C", 0.3333, 0.0, 0.3812], ["C", 0.1667, 0.1667, 0.3812], ["C", 0.3333, 0.5, 0.3812], ["C", 0.5, 0.8333, 0.3812], ["C", 0.5, 0.3333, 0.3812], ["C", 0.6667, 0.6667, 0.3812], ["C", 0.8333, 0.0, 0.3812], ["C", 0.6667, 0.1667, 0.3812], ["C", 0.8333, 0.5, 0.3812], ["C", 0.0, 0.8333, 0.3812], ["C", 0.0, 0.3333, 0.3812], ["H", 0.1667, 0.6667, 0.3568], ["H", 0.3333, 0.0, 0.3568], ["H", 0.1667, 0.1667, 0.3568], ["H", 0.3333, 0.5, 0.3568], ["H", 0.5, 0.8333, 0.3568], ["H", 0.5, 0.3333, 0.3568], ["H", 0.6667, 0.6667, 0.3568], ["H", 0.8333, 0.0, 0.3568], ["H", 0.6667, 0.1667, 0.3568], ["H", 0.8333, 0.5, 0.3568], ["H", 0.0, 0.8333, 0.3568], ["H", 0.0, 0.3333, 0.3568], ["Si", 0.9995, 0.5091, 0.9973], ["Si", 0.1708, 0.8419, 0.0011], ["Si", 0.0016, 0.0092, 0.0006], ["Si", 0.1674, 0.3428, 0.9998], ["Si", 0.3362, 0.6729, 0.9999], ["Si", 0.3333, 0.1719, 0.0008], ["Si", 0.5032, 0.508, 0.9998], ["Si", 0.667, 0.8392, 0.9999], ["Si", 0.4994, 0.006, 0.0007], ["Si", 0.6678, 0.3405, 0.0001], ["Si", 0.8374, 0.6813, 0.999], ["Si", 0.8345, 0.1751, 0.0004], ["C", 0.1679, 0.6714, 0.0134], ["C", 0.3348, 0.0067, 0.0156], ["C", 0.1676, 0.1751, 0.014], ["C", 0.3351, 0.5058, 0.0141], ["C", 0.5004, 0.8388, 0.0142], ["C", 0.5005, 0.3394, 0.0138], ["C", 0.6685, 0.6729, 0.0145], ["C", 0.8338, 0.0065, 0.0143], ["C", 0.6676, 0.1724, 0.0142], ["C", 0.8352, 0.5098, 0.0132], ["C", 0.0044, 0.8434, 0.0147], ["C", 0.0007, 0.3423, 0.0139], ["Si", 0.1666, 0.6668, 0.057], ["Si", 0.3335, 0.001, 0.058], ["Si", 0.1666, 0.168, 0.0574], ["Si", 0.3336, 0.5009, 0.0574], ["Si", 0.4999, 0.834, 0.0574], ["Si", 0.5003, 0.3346, 0.0573], ["Si", 0.6671, 0.6674, 0.0573], ["Si", 0.8334, 0.001, 0.0575], ["Si", 0.667, 0.1676, 0.0575], ["Si", 0.834, 0.5019, 0.0568], ["Si", 0.0005, 0.835, 0.0576], ["Si", 0.0001, 0.3354, 0.0571], ["C", 0.1667, 0.5, 0.0717], ["C", 0.3333, 0.8333, 0.0717], ["C", 0.1667, 1.0, 0.0717], ["C", 0.3333, 0.3333, 0.0717], ["C", 0.5, 0.6667, 0.0717], ["C", 0.5, 0.1667, 0.0717], ["C", 0.6667, 0.5, 0.0717], ["C", 0.8333, 0.8333, 0.0717], ["C", 0.6667, 1.0, 0.0717], ["C", 0.8333, 0.3333, 0.0717], ["C", 0.0, 0.6667, 0.0717], ["C", 0.0, 0.1667, 0.0717], ["Si", 0.1667, 0.5, 0.1149], ["Si", 0.3333, 0.8333, 0.1149], ["Si", 0.1667, 1.0, 0.1149], ["Si", 0.3333, 0.3333, 0.1149], ["Si", 0.5, 0.6667, 0.1149], ["Si", 0.5, 0.1667, 0.1149], ["Si", 0.6667, 0.5, 0.1149], ["Si", 0.8333, 0.8333, 0.1149], ["Si", 0.6667, 1.0, 0.1149], ["Si", 0.8333, 0.3333, 0.1149], ["Si", 0.0, 0.6667, 0.1149], ["Si", 0.0, 0.1667, 0.1149], ["C", 0.1667, 0.6667, 0.1293], ["C", 0.3333, 0.0, 0.1293], ["C", 0.1667, 0.1667, 0.1293], ["C", 0.3333, 0.5, 0.1293], ["C", 0.5, 0.8333, 0.1293], ["C", 0.5, 0.3333, 0.1293], ["C", 0.6667, 0.6667, 0.1293], ["C", 0.8333, 0.0, 0.1293], ["C", 0.6667, 0.1667, 0.1293], ["C", 0.8333, 0.5, 0.1293], ["C", 0.0, 0.8333, 0.1293], ["C", 0.0, 0.3333, 0.1293], ["Si", 0.1667, 0.6667, 0.1724], ["Si", 0.3333, 0.0, 0.1724], ["Si", 0.1667, 0.1667, 0.1724], ["Si", 0.3333, 0.5, 0.1724], ["Si", 0.5, 0.8333, 0.1724], ["Si", 0.5, 0.3333, 0.1724], ["Si", 0.6667, 0.6667, 0.1724], ["Si", 0.8333, 0.0, 0.1724], ["Si", 0.6667, 0.1667, 0.1724], ["Si", 0.8333, 0.5, 0.1724], ["Si", 0.0, 0.8333, 0.1724], ["Si", 0.0, 0.3333, 0.1724], ["C", 1.0, 0.5, 0.1866], ["C", 0.1667, 0.8333, 0.1866], ["C", 0.0, 0.0, 0.1866], ["C", 0.1667, 0.3333, 0.1866], ["C", 0.3333, 0.6667, 0.1866], ["C", 0.3333, 0.1667, 0.1866], ["C", 0.5, 0.5, 0.1866], ["C", 0.6667, 0.8333, 0.1866], ["C", 0.5, 1.0, 0.1866], ["C", 0.6667, 0.3333, 0.1866], ["C", 0.8333, 0.6667, 0.1866], ["C", 0.8333, 0.1667, 0.1866], ["Si", 1.0, 0.5, 0.2299], ["Si", 0.1667, 0.8333, 0.2299], ["Si", 0.0, 0.0, 0.2299], ["Si", 0.1667, 0.3333, 0.2299], ["Si", 0.3333, 0.6667, 0.2299], ["Si", 0.3333, 0.1667, 0.2299], ["Si", 0.5, 0.5, 0.2299], ["Si", 0.6667, 0.8333, 0.2299], ["Si", 0.5, 1.0, 0.2299], ["Si", 0.6667, 0.3333, 0.2299], ["Si", 0.8333, 0.6667, 0.2299], ["Si", 0.8333, 0.1667, 0.2299], ["C", 0.1667, 0.6667, 0.2443], ["C", 0.3333, 0.0, 0.2443], ["C", 0.1667, 0.1667, 0.2443], ["C", 0.3333, 0.5, 0.2443], ["C", 0.5, 0.8333, 0.2443], ["C", 0.5, 0.3333, 0.2443], ["C", 0.6667, 0.6667, 0.2443], ["C", 0.8333, 0.0, 0.2443], ["C", 0.6667, 0.1667, 0.2443], ["C", 0.8333, 0.5, 0.2443], ["C", 0.0, 0.8333, 0.2443], ["C", 0.0, 0.3333, 0.2443], ["H", 0.1667, 0.6667, 0.2687], ["H", 0.3333, 0.0, 0.2687], ["H", 0.1667, 0.1667, 0.2687], ["H", 0.3333, 0.5, 0.2687], ["H", 0.5, 0.8333, 0.2687], ["H", 0.5, 0.3333, 0.2687], ["H", 0.6667, 0.6667, 0.2687], ["H", 0.8333, 0.0, 0.2687], ["H", 0.6667, 0.1667, 0.2687], ["H", 0.8333, 0.5, 0.2687], ["H", 0.0, 0.8333, 0.2687], ["H", 0.0, 0.3333, 0.2687], ["O", 0.8273, 0.1704, 0.6628], ["Ti", 0.8448, 0.1627, 0.8089], ["O", 0.1403, 0.0255, 0.8165], ["O", 0.014, 0.5148, 0.6621], ["O", 0.5851, 0.5669, 0.8596], ["N", 0.88, 0.0584, 0.9066], ["O", 0.7172, 0.2757, 0.7183], ["Ti", 0.5174, 0.163, 0.8106], ["N", 0.8267, 0.1863, 0.7628], ["Ti", 0.5801, 0.6058, 0.7567], ["N", 0.5, 0.6792, 0.7156], ["N", 0.8634, 0.7299, 0.9611], ["Ti", 0.9852, 0.1803, 0.9394], ["O", 0.2783, 0.7071, 0.7115], ["N", 0.9984, 0.52, 0.9571], ["N", 0.3569, 0.9319, 0.7995], ["O", 0.0678, 0.3335, 0.909], ["Ti", 0.3675, 0.0464, 0.9399], ["O", 0.8851, 0.5343, 0.7582], ["Ti", 0.6617, 0.4789, 0.8283], ["Ti", 0.3476, 0.0197, 0.75], ["O", 0.3692, 0.2012, 0.7902], ["O", 0.1447, 0.829, 0.8521], ["Hf", 0.1853, 0.529, 0.9291], ["O", 0.0659, 0.6557, 0.8079], ["Ti", 0.9208, 0.2318, 0.8788], ["O", 0.7857, 0.2786, 0.9006], ["O", 0.4872, 0.0489, 0.8498], ["Ti", 0.7071, 0.9223, 0.8815], ["O", 0.503, 0.8072, 0.8663], ["N", 0.8849, 0.022, 0.799], ["Ti", 0.1268, 0.9527, 0.8791], ["O", 0.2976, 0.3816, 0.7173], ["O", 0.8461, 0.1874, 0.9625], ["O", 0.6498, 0.8165, 0.7667], ["O", 0.703, 0.9942, 0.71], ["O", 0.0293, 0.7124, 0.7104], ["O", 0.7309, 0.6618, 0.7232], ["O", 0.6499, 0.815, 0.6634], ["O", 0.7695, 0.8522, 0.849], ["Ti", 0.4708, 0.8149, 0.6946], ["Ti", 0.0661, 0.5482, 0.7747], ["Ti", 0.4774, 0.8881, 0.8259], ["O", 0.6699, 0.3397, 0.963], ["O", 0.5184, 0.998, 0.6637], ["O", 0.7508, 0.1012, 0.8578], ["Ti", 0.1278, 0.4087, 0.8311], ["N", 0.1142, 0.6334, 0.9004], ["Hf", 0.926, 0.7402, 0.7435], ["O", 0.484, 0.1685, 0.9109], ["O", 0.5026, 0.5217, 0.9621], ["O", 0.3165, 0.1796, 0.6632], ["O", 0.938, 0.9385, 0.7324], ["O", 0.327, 0.1613, 0.9634], ["Ti", 0.0157, 0.2716, 0.7512], ["Ti", 0.6765, 0.1714, 0.6845], ["O", 0.5925, 0.9827, 0.9065], ["O", 0.9907, 0.01, 0.6651], ["Ti", 0.5962, 0.1249, 0.8867], ["Ti", 0.1654, 0.8583, 0.8074], ["O", 0.3084, 0.41, 0.8343], ["Ti", 0.6994, 0.3538, 0.7556], ["O", 0.6537, 0.5994, 0.7977], ["O", 0.018, 0.2164, 0.8434], ["O", 0.6704, 0.7462, 0.9077], ["N", 0.3087, 0.1382, 0.727], ["O", 0.3434, 0.6651, 0.9617], ["N", 0.4967, 0.2938, 0.8399], ["Hf", 0.6338, 0.0006, 0.7559], ["O", 0.6572, 0.3038, 0.6614], ["Ti", 0.0789, 0.6215, 0.8598], ["O", 0.0859, 0.454, 0.7347], ["Ti", 0.0353, 0.0127, 0.7814], ["O", 0.2198, 0.9279, 0.9109], ["N", 0.5684, 0.4158, 0.7493], ["O", 0.8007, 0.6707, 0.6631], ["O", 0.4569, 0.9502, 0.7266], ["N", 0.6638, 0.8319, 0.961], ["O", 0.509, 0.72, 0.817], ["Ti", 0.5136, 0.667, 0.9387], ["O", 0.8985, 0.8027, 0.7877], ["O", 0.242, 0.6079, 0.846], ["O", 0.3396, 0.6939, 0.6609], ["O", 0.261, 0.6536, 0.7683], ["O", 0.9785, 0.4172, 0.8553], ["Ti", 0.775, 0.6547, 0.8844], ["O", 0.3731, 0.5827, 0.9069], ["Ti", 0.6396, 0.652, 0.6853], ["Ti", 0.4441, 0.6215, 0.8533], ["O", 0.1401, 0.8933, 0.7634], ["O", 0.1394, 0.2059, 0.767], ["O", 0.222, 0.1442, 0.8706], ["O", 0.4846, 0.0074, 0.9636], ["O", 0.1761, 0.8356, 0.661], ["Ti", 0.3038, 0.232, 0.8336], ["N", 0.8057, 0.5486, 0.9131], ["O", 0.5468, 0.1457, 0.7649], ["O", 0.1803, 0.8503, 0.9638], ["O", 0.3891, 0.5037, 0.766], ["N", 0.6371, 0.0247, 0.8051], ["Ti", 0.8102, 0.4032, 0.9339], ["O", 0.9956, 0.029, 0.9622], ["O", 0.6979, 0.3453, 0.8024], ["N", 0.9469, 0.8295, 0.8998], ["O", 0.175, 0.3285, 0.6618], ["O", 0.5057, 0.5041, 0.6625], ["N", 0.0371, 0.3758, 0.7936], ["Hf", 0.026, 0.7266, 0.9307], ["Ti", 0.8866, 0.013, 0.7003], ["Ti", 0.1329, 0.6784, 0.6842], ["O", 0.8326, 0.5815, 0.8504], ["Ti", 0.7363, 0.8181, 0.8065], ["O", 0.0227, 0.1907, 0.7107], ["Ti", 0.3002, 0.5685, 0.7354], ["Ti", 0.2161, 0.2311, 0.6911], ["O", 0.1578, 0.3467, 0.9621], ["Ti", 0.8329, 0.8598, 0.9385], ["Ti", 0.3592, 0.298, 0.753]]}, "structure_after_r2scan": {"lattice_angstrom": [[9.228, 5.328, 0.0], [-9.228, 5.328, 0.0], [0.0, 0.0, 43.814]], "sites_fractional": [["Si", 0.0006, 0.4998, 0.625], ["Si", 0.1674, 0.8327, 0.6247], ["Si", 0.0009, 0.0011, 0.6252], ["Si", 0.1667, 0.3326, 0.6248], ["Si", 0.3355, 0.6701, 0.6242], ["Si", 0.3298, 0.1662, 0.6262], ["Si", 0.5022, 0.4993, 0.6257], ["Si", 0.6659, 0.8288, 0.6254], ["Si", 0.5004, 0.998, 0.626], ["Si", 0.6664, 0.329, 0.6252], ["Si", 0.8305, 0.665, 0.626], ["Si", 0.8324, 0.1636, 0.6253], ["C", 0.1669, 0.666, 0.6101], ["C", 0.3345, 0.001, 0.6121], ["C", 0.1659, 0.1663, 0.6103], ["C", 0.3346, 0.5003, 0.6118], ["C", 0.5031, 0.8344, 0.6108], ["C", 0.4995, 0.3313, 0.612], ["C", 0.666, 0.6651, 0.6104], ["C", 0.8323, 0.9972, 0.6115], ["C", 0.6666, 0.1638, 0.6107], ["C", 0.8325, 0.4989, 0.6118], ["C", 0.9993, 0.8326, 0.6119], ["C", 0.999, 0.3317, 0.6116], ["Si", 0.1665, 0.6664, 0.5677], ["Si", 0.3339, 0.0005, 0.5684], ["Si", 0.1665, 0.1664, 0.5678], ["Si", 0.3337, 0.5, 0.5683], ["Si", 0.501, 0.8339, 0.5679], ["Si", 0.4997, 0.3328, 0.5684], ["Si", 0.6664, 0.6664, 0.5678], ["Si", 0.8328, 0.9992, 0.5681], ["Si", 0.6665, 0.1658, 0.5679], ["Si", 0.833, 0.4999, 0.5683], ["Si", 0.9996, 0.8331, 0.5684], ["Si", 0.9996, 0.3328, 0.5681], ["C", 0.1667, 0.5, 0.5538], ["C", 0.3333, 0.8333, 0.5538], ["C", 0.1667, 1.0, 0.5538], ["C", 0.3333, 0.3333, 0.5538], ["C", 0.5, 0.6667, 0.5538], ["C", 0.5, 0.1667, 0.5538], ["C", 0.6667, 0.5, 0.5538], ["C", 0.8333, 0.8333, 0.5538], ["C", 0.6667, 1.0, 0.5538], ["C", 0.8333, 0.3333, 0.5538], ["C", 0.0, 0.6667, 0.5538], ["C", 0.0, 0.1667, 0.5538], ["Si", 0.1667, 0.5, 0.5105], ["Si", 0.3333, 0.8333, 0.5105], ["Si", 0.1667, 1.0, 0.5105], ["Si", 0.3333, 0.3333, 0.5105], ["Si", 0.5, 0.6667, 0.5105], ["Si", 0.5, 0.1667, 0.5105], ["Si", 0.6667, 0.5, 0.5105], ["Si", 0.8333, 0.8333, 0.5105], ["Si", 0.6667, 1.0, 0.5105], ["Si", 0.8333, 0.3333, 0.5105], ["Si", 0.0, 0.6667, 0.5105], ["Si", 0.0, 0.1667, 0.5105], ["C", 0.1667, 0.6667, 0.4961], ["C", 0.3333, 0.0, 0.4961], ["C", 0.1667, 0.1667, 0.4961], ["C", 0.3333, 0.5, 0.4961], ["C", 0.5, 0.8333, 0.4961], ["C", 0.5, 0.3333, 0.4961], ["C", 0.6667, 0.6667, 0.4961], ["C", 0.8333, 0.0, 0.4961], ["C", 0.6667, 0.1667, 0.4961], ["C", 0.8333, 0.5, 0.4961], ["C", 0.0, 0.8333, 0.4961], ["C", 0.0, 0.3333, 0.4961], ["Si", 0.1667, 0.6667, 0.4531], ["Si", 0.3333, 0.0, 0.4531], ["Si", 0.1667, 0.1667, 0.4531], ["Si", 0.3333, 0.5, 0.4531], ["Si", 0.5, 0.8333, 0.4531], ["Si", 0.5, 0.3333, 0.4531], ["Si", 0.6667, 0.6667, 0.4531], ["Si", 0.8333, 0.0, 0.4531], ["Si", 0.6667, 0.1667, 0.4531], ["Si", 0.8333, 0.5, 0.4531], ["Si", 0.0, 0.8333, 0.4531], ["Si", 0.0, 0.3333, 0.4531], ["C", 1.0, 0.5, 0.4388], ["C", 0.1667, 0.8333, 0.4388], ["C", 0.0, 0.0, 0.4388], ["C", 0.1667, 0.3333, 0.4388], ["C", 0.3333, 0.6667, 0.4388], ["C", 0.3333, 0.1667, 0.4388], ["C", 0.5, 0.5, 0.4388], ["C", 0.6667, 0.8333, 0.4388], ["C", 0.5, 1.0, 0.4388], ["C", 0.6667, 0.3333, 0.4388], ["C", 0.8333, 0.6667, 0.4388], ["C", 0.8333, 0.1667, 0.4388], ["Si", 1.0, 0.5, 0.3956], ["Si", 0.1667, 0.8333, 0.3956], ["Si", 0.0, 0.0, 0.3956], ["Si", 0.1667, 0.3333, 0.3956], ["Si", 0.3333, 0.6667, 0.3956], ["Si", 0.3333, 0.1667, 0.3956], ["Si", 0.5, 0.5, 0.3956], ["Si", 0.6667, 0.8333, 0.3956], ["Si", 0.5, 1.0, 0.3956], ["Si", 0.6667, 0.3333, 0.3956], ["Si", 0.8333, 0.6667, 0.3956], ["Si", 0.8333, 0.1667, 0.3956], ["C", 0.1667, 0.6667, 0.3812], ["C", 0.3333, 0.0, 0.3812], ["C", 0.1667, 0.1667, 0.3812], ["C", 0.3333, 0.5, 0.3812], ["C", 0.5, 0.8333, 0.3812], ["C", 0.5, 0.3333, 0.3812], ["C", 0.6667, 0.6667, 0.3812], ["C", 0.8333, 0.0, 0.3812], ["C", 0.6667, 0.1667, 0.3812], ["C", 0.8333, 0.5, 0.3812], ["C", 0.0, 0.8333, 0.3812], ["C", 0.0, 0.3333, 0.3812], ["H", 0.1667, 0.6667, 0.3568], ["H", 0.3333, 0.0, 0.3568], ["H", 0.1667, 0.1667, 0.3568], ["H", 0.3333, 0.5, 0.3568], ["H", 0.5, 0.8333, 0.3568], ["H", 0.5, 0.3333, 0.3568], ["H", 0.6667, 0.6667, 0.3568], ["H", 0.8333, 0.0, 0.3568], ["H", 0.6667, 0.1667, 0.3568], ["H", 0.8333, 0.5, 0.3568], ["H", 0.0, 0.8333, 0.3568], ["H", 0.0, 0.3333, 0.3568], ["Si", 0.9984, 0.5017, 0.9979], ["Si", 0.1697, 0.8361, 0.0013], ["Si", 0.0008, 0.0022, 0.0015], ["Si", 0.1659, 0.3352, 0.0006], ["Si", 0.335, 0.6667, 1.0], ["Si", 0.3323, 0.1655, 0.0003], ["Si", 0.5021, 0.5015, 0.0004], ["Si", 0.6664, 0.8329, 0.0002], ["Si", 0.4977, 0.0, 0.0005], ["Si", 0.6677, 0.3343, 0.0], ["Si", 0.8369, 0.6738, 0.9993], ["Si", 0.8339, 0.1685, 0.0007], ["C", 0.1674, 0.6663, 0.0135], ["C", 0.334, 0.0017, 0.0156], ["C", 0.1674, 0.169, 0.0142], ["C", 0.3341, 0.5003, 0.0143], ["C", 0.4997, 0.8338, 0.014], ["C", 0.4999, 0.3335, 0.0136], ["C", 0.668, 0.6673, 0.0147], ["C", 0.8331, 0.001, 0.0146], ["C", 0.6665, 0.1666, 0.0141], ["C", 0.834, 0.5034, 0.0135], ["C", 0.0033, 0.8373, 0.015], ["C", 0.9997, 0.3361, 0.0143], ["Si", 0.1666, 0.6659, 0.0571], ["Si", 0.3334, 0.0003, 0.0579], ["Si", 0.1668, 0.1669, 0.0575], ["Si", 0.3333, 0.5, 0.0574], ["Si", 0.4997, 0.8332, 0.0573], ["Si", 0.5001, 0.3334, 0.0572], ["Si", 0.6671, 0.6665, 0.0574], ["Si", 0.833, 0.9999, 0.0576], ["Si", 0.6667, 0.1665, 0.0573], ["Si", 0.8336, 0.5008, 0.0569], ["Si", 0.0004, 0.834, 0.0577], ["Si", 0.9998, 0.3343, 0.0573], ["C", 0.1667, 0.5, 0.0717], ["C", 0.3333, 0.8333, 0.0717], ["C", 0.1667, 1.0, 0.0717], ["C", 0.3333, 0.3333, 0.0717], ["C", 0.5, 0.6667, 0.0717], ["C", 0.5, 0.1667, 0.0717], ["C", 0.6667, 0.5, 0.0717], ["C", 0.8333, 0.8333, 0.0717], ["C", 0.6667, 1.0, 0.0717], ["C", 0.8333, 0.3333, 0.0717], ["C", 0.0, 0.6667, 0.0717], ["C", 0.0, 0.1667, 0.0717], ["Si", 0.1667, 0.5, 0.1149], ["Si", 0.3333, 0.8333, 0.1149], ["Si", 0.1667, 1.0, 0.1149], ["Si", 0.3333, 0.3333, 0.1149], ["Si", 0.5, 0.6667, 0.1149], ["Si", 0.5, 0.1667, 0.1149], ["Si", 0.6667, 0.5, 0.1149], ["Si", 0.8333, 0.8333, 0.1149], ["Si", 0.6667, 1.0, 0.1149], ["Si", 0.8333, 0.3333, 0.1149], ["Si", 0.0, 0.6667, 0.1149], ["Si", 0.0, 0.1667, 0.1149], ["C", 0.1667, 0.6667, 0.1293], ["C", 0.3333, 0.0, 0.1293], ["C", 0.1667, 0.1667, 0.1293], ["C", 0.3333, 0.5, 0.1293], ["C", 0.5, 0.8333, 0.1293], ["C", 0.5, 0.3333, 0.1293], ["C", 0.6667, 0.6667, 0.1293], ["C", 0.8333, 0.0, 0.1293], ["C", 0.6667, 0.1667, 0.1293], ["C", 0.8333, 0.5, 0.1293], ["C", 0.0, 0.8333, 0.1293], ["C", 0.0, 0.3333, 0.1293], ["Si", 0.1667, 0.6667, 0.1724], ["Si", 0.3333, 0.0, 0.1724], ["Si", 0.1667, 0.1667, 0.1724], ["Si", 0.3333, 0.5, 0.1724], ["Si", 0.5, 0.8333, 0.1724], ["Si", 0.5, 0.3333, 0.1724], ["Si", 0.6667, 0.6667, 0.1724], ["Si", 0.8333, 0.0, 0.1724], ["Si", 0.6667, 0.1667, 0.1724], ["Si", 0.8333, 0.5, 0.1724], ["Si", 0.0, 0.8333, 0.1724], ["Si", 0.0, 0.3333, 0.1724], ["C", 1.0, 0.5, 0.1866], ["C", 0.1667, 0.8333, 0.1866], ["C", 0.0, 0.0, 0.1866], ["C", 0.1667, 0.3333, 0.1866], ["C", 0.3333, 0.6667, 0.1866], ["C", 0.3333, 0.1667, 0.1866], ["C", 0.5, 0.5, 0.1866], ["C", 0.6667, 0.8333, 0.1866], ["C", 0.5, 1.0, 0.1866], ["C", 0.6667, 0.3333, 0.1866], ["C", 0.8333, 0.6667, 0.1866], ["C", 0.8333, 0.1667, 0.1866], ["Si", 1.0, 0.5, 0.2299], ["Si", 0.1667, 0.8333, 0.2299], ["Si", 0.0, 0.0, 0.2299], ["Si", 0.1667, 0.3333, 0.2299], ["Si", 0.3333, 0.6667, 0.2299], ["Si", 0.3333, 0.1667, 0.2299], ["Si", 0.5, 0.5, 0.2299], ["Si", 0.6667, 0.8333, 0.2299], ["Si", 0.5, 1.0, 0.2299], ["Si", 0.6667, 0.3333, 0.2299], ["Si", 0.8333, 0.6667, 0.2299], ["Si", 0.8333, 0.1667, 0.2299], ["C", 0.1667, 0.6667, 0.2443], ["C", 0.3333, 0.0, 0.2443], ["C", 0.1667, 0.1667, 0.2443], ["C", 0.3333, 0.5, 0.2443], ["C", 0.5, 0.8333, 0.2443], ["C", 0.5, 0.3333, 0.2443], ["C", 0.6667, 0.6667, 0.2443], ["C", 0.8333, 0.0, 0.2443], ["C", 0.6667, 0.1667, 0.2443], ["C", 0.8333, 0.5, 0.2443], ["C", 0.0, 0.8333, 0.2443], ["C", 0.0, 0.3333, 0.2443], ["H", 0.1667, 0.6667, 0.2687], ["H", 0.3333, 0.0, 0.2687], ["H", 0.1667, 0.1667, 0.2687], ["H", 0.3333, 0.5, 0.2687], ["H", 0.5, 0.8333, 0.2687], ["H", 0.5, 0.3333, 0.2687], ["H", 0.6667, 0.6667, 0.2687], ["H", 0.8333, 0.0, 0.2687], ["H", 0.6667, 0.1667, 0.2687], ["H", 0.8333, 0.5, 0.2687], ["H", 0.0, 0.8333, 0.2687], ["H", 0.0, 0.3333, 0.2687], ["O", 0.8211, 0.151, 0.6633], ["Ti", 0.84, 0.122, 0.811], ["O", 0.1255, 0.9663, 0.8272], ["O", 0.0105, 0.5085, 0.6623], ["O", 0.5761, 0.53, 0.8618], ["N", 0.8755, 0.0318, 0.908], ["O", 0.6909, 0.2363, 0.7206], ["Ti", 0.499, 0.1319, 0.8133], ["N", 0.8144, 0.137, 0.7645], ["Ti", 0.562, 0.5592, 0.7584], ["N", 0.4966, 0.6481, 0.7159], ["N", 0.8642, 0.715, 0.961], ["Ti", 0.9814, 0.1595, 0.9401], ["O", 0.2646, 0.654, 0.7104], ["N", 0.9975, 0.5062, 0.9578], ["N", 0.3539, 0.8856, 0.8014], ["O", 0.0659, 0.3081, 0.9098], ["Ti", 0.358, 0.0282, 0.9396], ["O", 0.8701, 0.4985, 0.7593], ["Ti", 0.6541, 0.4502, 0.8292], ["Ti", 0.3344, 0.9708, 0.7542], ["O", 0.3328, 0.1412, 0.7935], ["O", 0.1561, 0.7856, 0.8545], ["Hf", 0.1831, 0.5035, 0.9306], ["O", 0.0598, 0.6077, 0.8093], ["Ti", 0.9212, 0.2065, 0.8794], ["O", 0.7839, 0.2541, 0.9012], ["O", 0.4985, 0.0265, 0.8487], ["Ti", 0.704, 0.8948, 0.8817], ["O", 0.4979, 0.7764, 0.8682], ["N", 0.8954, 0.9917, 0.8072], ["Ti", 0.1236, 0.9214, 0.8768], ["O", 0.2694, 0.3281, 0.7189], ["O", 0.8457, 0.1753, 0.9627], ["O", 0.6373, 0.773, 0.7661], ["O", 0.6756, 0.966, 0.7101], ["O", 0.0465, 0.6998, 0.7149], ["O", 0.7035, 0.5798, 0.7245], ["O", 0.6658, 0.8167, 0.6641], ["O", 0.7538, 0.8086, 0.8509], ["Ti", 0.4661, 0.784, 0.6968], ["Ti", 0.0479, 0.4996, 0.774], ["Ti", 0.4733, 0.8431, 0.8277], ["O", 0.6725, 0.3297, 0.9629], ["O", 0.5123, 0.9986, 0.664], ["O", 0.7548, 0.0717, 0.8579], ["Ti", 0.1234, 0.3781, 0.8314], ["N", 0.1003, 0.5971, 0.9024], ["Hf", 0.906, 0.7013, 0.7422], ["O", 0.4805, 0.1442, 0.9102], ["O", 0.5018, 0.5119, 0.9627], ["O", 0.3086, 0.17, 0.6633], ["O", 0.8623, 0.8452, 0.715], ["O", 0.3239, 0.1496, 0.9629], ["Ti", 1.0, 0.2212, 0.7515], ["Ti", 0.6691, 0.1616, 0.6837], ["O", 0.5899, 0.9589, 0.9065], ["O", 0.0018, 0.0169, 0.6628], ["Ti", 0.5961, 0.1028, 0.8873], ["Ti", 0.1639, 0.8066, 0.8107], ["O", 0.304, 0.3805, 0.8368], ["Ti", 0.6825, 0.3132, 0.7585], ["O", 0.6492, 0.5729, 0.7995], ["O", 0.0295, 0.1916, 0.8464], ["O", 0.6698, 0.7233, 0.9091], ["N", 0.3053, 0.0903, 0.7303], ["O", 0.3422, 0.6539, 0.9617], ["N", 0.4827, 0.263, 0.8412], ["Hf", 0.6182, 0.9556, 0.7571], ["O", 0.6666, 0.3069, 0.6623], ["Ti", 0.0679, 0.5816, 0.8622], ["O", 0.0669, 0.4055, 0.7355], ["Ti", 0.0443, 0.9763, 0.7899], ["O", 0.2173, 0.8998, 0.9101], ["N", 0.5436, 0.3632, 0.7557], ["O", 0.8107, 0.6629, 0.663], ["O", 0.4297, 0.8908, 0.7312], ["N", 0.6642, 0.821, 0.9612], ["O", 0.489, 0.6733, 0.8194], ["Ti", 0.513, 0.6553, 0.9393], ["O", 0.8816, 0.7877, 0.7821], ["O", 0.233, 0.5675, 0.85], ["O", 0.341, 0.6936, 0.6608], ["O", 0.242, 0.6077, 0.7676], ["O", 0.9661, 0.3782, 0.8546], ["Ti", 0.7716, 0.6316, 0.8844], ["O", 0.3707, 0.5594, 0.9075], ["Ti", 0.6586, 0.6419, 0.6881], ["Ti", 0.4327, 0.5827, 0.8576], ["O", 0.1268, 0.8559, 0.7692], ["O", 0.1183, 0.1486, 0.7678], ["O", 0.2208, 0.119, 0.8756], ["O", 0.4792, 0.9956, 0.9634], ["O", 0.1704, 0.8263, 0.6618], ["Ti", 0.2894, 0.1989, 0.838], ["N", 0.8022, 0.5274, 0.9135], ["O", 0.5369, 0.101, 0.7692], ["O", 0.1781, 0.8417, 0.9641], ["O", 0.3728, 0.4629, 0.7664], ["N", 0.6415, 0.9518, 0.8063], ["Ti", 0.8126, 0.3856, 0.9341], ["O", 0.9924, 0.0122, 0.963], ["O", 0.685, 0.305, 0.8056], ["N", 0.9475, 0.8058, 0.8983], ["O", 0.1661, 0.3249, 0.6623], ["O", 0.5175, 0.5073, 0.6632], ["N", 0.0267, 0.3306, 0.794], ["Hf", 0.028, 0.7106, 0.9312], ["Ti", 0.8484, 0.9775, 0.6932], ["Ti", 0.1352, 0.6683, 0.684], ["O", 0.8254, 0.5525, 0.8505], ["Ti", 0.7194, 0.7961, 0.8066], ["O", 0.996, 0.135, 0.7121], ["Ti", 0.2819, 0.5222, 0.7348], ["Ti", 0.1822, 0.1998, 0.6871], ["O", 0.1545, 0.3327, 0.9629], ["Ti", 0.8289, 0.8416, 0.9391], ["Ti", 0.3335, 0.244, 0.7534]]}, "definitions": "The barrier for holes is the channel's valence edge less the insulator's, and that for electrons is the insulator's conduction edge less the channel's. By our own rule, the glass's valence edge passes over one filled level for every 20 anions, which in oxides usually puts it 0.2 to 0.7 eV under the highest, and with nitrogen can put it further. Its conduction edge passes over up to as many empty levels that are spread over fewer than ten atoms.", "run_times": ["r²SCAN and HSE06 on the channel's crystal (8 atoms): 8 s on 16 vCPUs (Intel Xeon).", "melt, quench and vibrations of the glass with PET-MAD, 6 runs (107 atoms): 1,695 to 2,465 s each on 4 vCPUs (AMD EPYC).", "r²SCAN relaxation of the glass in the DFT code, 6 runs (107 atoms): 314 to 590 s each on 16 vCPUs (Intel Xeon).", "levels of the glass in the DFT code, once with HSE06 and twice with dielectric-dependent PBE0, 6 runs (107 atoms): 467 to 957 s each on 16 vCPUs (Intel Xeon).", "melt and quench of the insulator on the channel with PET-MAD, 10 runs (286 atoms): 889 to 2,749 s each on 16 vCPUs (AMD EPYC, Intel Xeon).", "r²SCAN relaxation of the stack in the DFT code, 10 runs (382 atoms): 226 to 854 s each on 16 vCPUs (Intel Xeon)."]}